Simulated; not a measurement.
{"formula": "BaPdCuSn2", "space_group": "P4/nmm", "property": "plasma frequency and Fermi velocity", "method": {"name": "r²SCAN", "program": "The DFT code and BoltzTraP2 26.3.1", "known_error": "In our tests on 28 metals, its plasma frequencies missed the measured ones by 13% in the median and were mostly too high, most of all in the magnets Fe and FeSn, at 1.7 and 2.6 times the measured."}, "notes": ["BoltzTraP2 interpolated the bands from 228 irreducible k-points. The sums over the Fermi surface are at 300 K, without spin–orbit coupling. The plasma frequency is Drude's, unscreened. All electrons are taken to have one mean free path λ, which isn't calculated. Correlations that make electrons heavier are left out."], "structure": {"origin_choice": 2, "cell": {"a": 4.691, "c": 10.924}, "sites": [["Ba", "2c", 0.25, 0.25, 0.2423], ["Pd", "2c", 0.25, 0.25, 0.6287], ["Cu", "2a", 0.75, 0.25, 0], ["Sn", "2b", 0.75, 0.25, 0.5], ["Sn", "2c", 0.25, 0.25, 0.8824]], "relaxed_in": "r²SCAN", "starting_structure": "a calculated one from the Open Quantum Materials Database"}, "values": {"plasma_frequency_eV": 4.54, "rms_fermi_velocity_1e5_m_per_s": 6.33, "resistivity_times_mean_free_path_1e-16_ohm_m2": 15.7, "lowest_plasma_frequency_eV": 3.05, "highest_plasma_frequency_eV": 5.13, "resistivity_times_mean_free_path_along_best_axis_1e-16_ohm_m2": 12.5, "resistivity_times_mean_free_path_along_worst_axis_1e-16_ohm_m2": 32.0}, "ground_state": {"method": "r²SCAN", "program": "dft", "energy_above_hull_meV_per_atom": 48, "magnetic_order": "none"}, "notes_on_the_results": {"notes": ["The plasma frequency is 5.13 eV in the ab plane and 3.05 along c, with a root mean square of 4.54. On their own k-mesh, these sums have 0.47 states per eV and atom at the Fermi level.", "The resistivity times λ is 12.5 × 10⁻¹⁶ Ω m² in the ab plane and 32.0 along c, with a harmonic mean of 15.7."]}, "run_times": {"this_property": ["r²SCAN single point with band energies (10 atoms, 196 k-points, bands at 40 k-points): 20 s on 4 vCPUs (AMD EPYC).", "r²SCAN single point with band energies, 4 runs (10 atoms, 196 k-points): from 14 s (bands at 93 k-points) to 27 s (bands at 320 k-points) on 16 vCPUs (AMD EPYC), summing to 80 s.", "BoltzTraP2, band interpolation and Boltzmann transport, 3 runs (10 atoms, 6 bands): from 4 s (40 irreducible k-points) to 6 s (228 irreducible k-points) on 4 vCPUs (AMD EPYC), summing to 15 s.", "Together these used 24 vCPU-minutes."]}}